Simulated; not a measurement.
{"formula": "MgCd2ZnSe4", "space_group": "I-4", "property": "self-trapping of a carrier as a small polaron", "of": {"carrier": "electron"}, "method": {"name": "r²SCAN+rVV10 supercell at one k-point, searched from several distortions in PBEsol, with the carrier's self-interaction avoided by taking its energy from an orbital of the distorted, neutral cell and its forces from a run with a twentieth of it", "program": "VASP 6.6.1, with our DFT code for the permittivities", "known_error": "In 34 cases in oxides and halides, of which only three were free holes, it agreed with measurement on whether a carrier traps itself."}, "notes": ["A starting distortion around a single atom was calculated for Cd and Zn, and for no other element.", "Only a few of the crystal's bonds and sites were distorted, so a trap elsewhere isn't ruled out.", "The remaining notes are on the crystal's structure and ground state.", "The gap in r²SCAN+rVV10 is typically 20 to 30% too narrow, by our tests."], "values": {"trapping_energy_eV": 0.0}, "structure": {"cell": {"a": 5.946, "c": 11.843}, "sites": [["Mg", "2a", 0, 0, 0], ["Cd", "2b", 0, 0, 0.5], ["Cd", "2c", 0, 0.5, 0.25], ["Zn", "2d", 0, 0.5, 0.75], ["Se", "8g", 0.2299, 0.2579, 0.8716]], "relaxed_in": "r²SCAN+rVV10", "starting_structure": "a calculated one from the Open Quantum Materials Database"}, "ground_state": {"method": "r²SCAN+rVV10", "program": "our DFT code", "energy_above_hull_meV_per_atom": 12, "magnetic_order": "none"}, "notes_on_the_results": {"notes": ["The supercell has 48 atoms, and its images lie 11.1 Å apart. In that cell, at one mean-value k-point, away from Γ, VASP relaxed four starting distortions with PBEsol, in which none bound the electron, and then the likeliest of them with r²SCAN+rVV10. In r²SCAN+rVV10, at that k-point, the undistorted cell's lowest empty orbital is 57% on Se, 28% on Cd and 11% on Zn, counting only what lies within spheres about the atoms, which would miss much of it if it is s-like.", "No self-trapped electron was found. From the likeliest starting structure it spread too far to count as localised in both functionals, even when the forces that it exerts on the atoms were artificially increased. So the trapping energy is given as 0. A large polaron, wider than the cell, isn't ruled out."]}, "run_times": {"this_property": ["Our DFT code, r²SCAN single point, 2 runs (8 atoms): 6 s (4×4×4 k-mesh) and 14 s (200 k-points) on 4 vCPUs.", "Our DFT code, r²SCAN single point with band energies, 2 runs (8 atoms, 4×4×4 k-mesh): 11 s (bands at 62 k-points) and 14 s (bands at 3 k-points) on 4 vCPUs (Intel Xeon).", "Our DFT code, r²SCAN DFPT Γ-point phonons, permittivity and Born charges with their ground state (8 atoms, 75 k-points, further k-points of its own for the field's response): 43 s on 16 vCPUs (AMD EPYC).", "pydefect, finite-size charge corrections: 3 s on 4 vCPUs (AMD EPYC)."]}}